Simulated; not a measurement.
{"formula": "Ti2IrSe6", "space_group": "C2/m", "property": "electric field gradients and quadrupole couplings", "method": {"name": "r²SCAN+rVV10", "program": "dft", "known_error": "These runs use's own PAW data, which differ from the ground state's."}, "notes": ["The gradients are for atoms at rest. Vzz is the tensor's principal value of largest size. A coupling is the size of eQVzz/h, for the isotope's tabulated quadrupole moment Q (Stone, IAEA, INDC(NDS)-0833, 2021). A site's number counts its element's sites in the structure's order.", "Spin–orbit coupling is left out, which can move the gradients at and beside Ir. In our tests it moved some heavy elements' by next to nothing, and Bi's in Bi₂Se₃ by over half."], "caution": "Some of these results are doubtful; see the notes after them.", "structure": {"cell": {"a": 15.949, "b": 3.555, "c": 7.394, "beta": 111.23}, "sites": [["Ti", "4i", 0.344, 0, 0.6884], ["Ir", "2a", 0, 0, 0], ["Se", "4i", 0.1683, 0, 0.0805], ["Se", "4i", 0.1666, 0, 0.5681], ["Se", "4i", 0.4933, 0, 0.2346]], "relaxed_in": "r²SCAN+rVV10", "starting_structure": "a calculated one from the Alexandria database"}, "values": {"sites": {"Ti": {"Vzz_1e21_V_per_m2": -3.9, "asymmetry": 0.34, "isotope": "49Ti", "quadrupole_coupling_size_MHz": 23.3, "highest_NQR_line_MHz": 4.93}, "Ir": {"Vzz_1e21_V_per_m2": 12.4, "asymmetry": 0.11, "Vzz_axis": "at 72° to its shortest bond (to Se)", "isotope": "191Ir", "quadrupole_coupling_size_MHz": 245, "highest_NQR_line_MHz": 123}, "Se1": {"Vzz_1e21_V_per_m2": 24.6, "asymmetry": 0.29}, "Se2": {"Vzz_1e21_V_per_m2": -9.38, "asymmetry": 0.6}, "Se3": {"Vzz_1e21_V_per_m2": -22.4, "asymmetry": 0.23}}}, "ground_state": {"method": "r²SCAN+rVV10", "program": "dft", "energy_above_hull_meV_per_atom": 36, "magnetic_order": "none"}, "notes_on_the_results": {"notes": ["By Löwdin's projections in the DFT code, Ir's d orbitals hold 7.89 electrons, and dxy + dx²−y² − (dxz + dyz)/2 − dz² is +0.03, with z along the axis of Vzz. These counts move charge from anions to cations, so they compare only between sites with like neighbours, and to about 0.03 electron. A positive imbalance makes Vzz more positive, but uneven p orbitals, which aren't counted, often outweigh it.", "The gradient at Ir is less sure than the known error says.", "At Ti, Se1, Se2 and Se3, a coarser mesh of k-points may change the gradient by up to a quarter, or by 0.04 × 10²¹ V/m² where it is small."]}, "run_times": {"this_property": ["r²SCAN+rVV10 single point with electric field gradients (9 atoms, 2,112 k-points): 85 s on 16 vCPUs (Intel Xeon).", "r²SCAN+rVV10 single point with electric field gradients on a coarser k-mesh as a check (9 atoms, 1,080 k-points): 2.0 min on 4 vCPUs (Intel Xeon).", "r²SCAN+rVV10 single point (9 atoms, 525 k-points): 22 s on 16 vCPUs (AMD EPYC).", "Together these used 37 vCPU-minutes."]}}